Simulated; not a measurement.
{"material": "amorphous Si₆₄Sr₃₆ oxide", "family": "silicate glasses and oxynitrides", "design": {"base": "Si", "second": "Sr", "second_percent": 36, "third": null, "third_percent": 0, "fourth": null, "fourth_percent": 0, "nitrogen": 0}, "nominal_atomic_percent": {"O": 62.12, "Si": 24.24, "Sr": 13.64}, "method": "One cell of this glass, which learned potentials quenched from the melt and DFT then relaxed. One cell's values scatter about the glass's. Springs kept the hot anions from pairing. So fast a quench leaves more disorder than a real glass has, and the composition may really crystallise or unmix. VASP then calculated the cells in r²SCAN+rVV10 at one k-point, without spin. A cell counts as relaxed if no force is over 0.15 eV/Å. A learned potential proposes how the ions follow a strain or a field, and directions in which it slides are pinned. That can leave one cell's modulus a fifth too high. The moduli are Voigt's averages, an upper bound. Neighbours are counted within 1.32 times the cation's usual distance to its three nearest anions, and their means are over the cations. The mean bond length averages each kind of bond's median. The formation energy is from the elements' crystals and molecules, whose runs had their own cutoff and k-meshes, with no correction. The electrons' responses are plain r²SCAN's. The spectrum is of independent electrons on a finer mesh, with the empty bands raised by HSE06's shift. Tauc's line is fitted where α is 30,000 to 200,000 per cm, and no gap is given where it ends well below the cells' lowest transitions. The index is at 633 nm, from ε∞ in a finite field, with that spectrum's dispersion.", "check_against_measurements": {"summary": "Against measurements on dense films and bulk glasses of oxides and oxynitrides, this method's mean error, and its root-mean-square error in a change, were: density 1% low and 5% (45 cases); Young's modulus 18% low and 21% (29 cases); index 1% high and 3% (34 cases); dielectric constant κ 3% low and 37% (76 cases); Tauc gap 13% low and 23% (31 cases, and 1 with no value). Over amorphous materials of all sorts, they were 1% high and 2% for 50 bond lengths, and 1% high and 13% for 53 coordination numbers. No formation energy or thermal conductivity was compared.", "properties": {"density": {"bar": "met", "least_change_taken_as_resolved": "12%"}, "Young's modulus": {"bar": "missed, with an error in a change of 21% (23% among films), against a bar of 11% and 64% for predicting no change", "least_change_taken_as_resolved": "26%"}, "refractive index": {"bar": "missed, with an error in a change of 4.1% among films, against a bar of 3.5% and 19% for predicting no change", "least_change_taken_as_resolved": "7%"}, "dielectric constant κ": {"bar": "missed, with an error in a change of 37% (45% among films), against a bar of 15% and 90% for predicting no change", "least_change_taken_as_resolved": "57%"}, "Tauc gap": {"bar": "missed, with an error in a change of 23%, against a bar of 9% and 39% for predicting no change", "least_change_taken_as_resolved": "26%"}, "mean bond length": {"bar": "missed, with an error in a change of 2.7% among films, against a bar of 2% and 22% for predicting no change", "least_change_taken_as_resolved": "4%"}, "mean coordination number": {"bar": "missed, with an error in a change of 13% (15% among films), against a bar of 10% and 69% for predicting no change", "least_change_taken_as_resolved": "17%"}}}, "atoms_in_the_cell": {"O": 61, "Si": 24, "Sr": 13}, "density_g_per_cm3": 3.182, "youngs_modulus_gpa": 47.267, "mean_coordination": 4.946, "mean_bond_length_angstrom": 2.075, "formation_energy_ev_per_atom": -3.104, "static_dielectric_constant": 6.975, "refractive_index": 1.586, "tauc_gap_ev": 6.267, "bulk_modulus_gpa": 38.262, "shear_modulus_gpa": 18.262, "electronic_dielectric_constant": 2.478, "hse06_gap_between_levels_at_gamma_ev": 5.274, "failures": [], "structure_from_the_learned_potential": {"cubic_cell_side_angstrom": 11.396, "positions_angstrom": {"O": [[0.711, 1.178, 8.618], [7.841, 5.728, 8.946], [3.239, 1.157, 9.103], [8.943, 8.966, 5.835], [1.972, 3.344, 8.095], [2.344, 8.71, 5.693], [3.482, 1.097, 4.173], [5.972, 5.944, 3.929], [9.257, 7.614, 10.045], [6.96, 3.971, 7.172], [10.106, 10.576, 0.874], [2.712, 3.475, 4.993], [0.038, 1.231, 1.744], [0.093, 9.991, 8.854], [3.602, 6.357, 5.229], [4.881, 8.372, 6.633], [4.658, 7.801, 9.264], [0.856, 11.371, 11.001], [5.693, 4.491, 9.566], [5.529, 11.06, 9.059], [6.291, 9.137, 2.082], [7.817, 10.674, 11.02], [4.413, 8.008, 3.587], [9.87, 0.038, 6.642], [4.448, 1.289, 1.687], [5.34, 1.983, 7.803], [2.925, 6.875, 7.597], [7.065, 8.244, 8.495], [8.528, 11.342, 4.406], [3.675, 5.681, 2.516], [10.399, 6.487, 0.729], [5.24, 1.781, 10.597], [9.088, 1.602, 0.587], [10.8, 3.704, 1.219], [9.673, 5.361, 3.01], [5.769, 6.201, 7.449], [0.954, 1.498, 4.542], [9.329, 2.477, 3.082], [3.924, 8.487, 1.016], [8.353, 4.716, 0.919], [7.251, 1.852, 5.792], [2.512, 1.207, 6.583], [0.055, 7.261, 8.71], [9.914, 0.35, 9.873], [6.595, 10.632, 5.957], [10.776, 7.041, 4.879], [8.836, 8.098, 3.403], [10.701, 9.776, 4.493], [0.243, 8.125, 10.893], [11.084, 4.467, 5.103], [2.77, 6.192, 10.277], [1.096, 10.074, 1.987], [2.293, 8.706, 9.354], [10.86, 5.186, 10.058], [4.132, 10.416, 2.929], [0.851, 5.831, 3.067], [5.86, 3.463, 1.089], [6.843, 7.362, 10.965], [3.285, 3.332, 0.452], [7.867, 1.829, 8.442], [6.082, 0.763, 3.712]], "Si": [[0.275, 11.104, 1.127], [10.134, 2.247, 1.746], [4.663, 2.506, 0.584], [5.604, 7.723, 7.935], [3.394, 7.686, 6.196], [4.716, 8.988, 2.313], [9.515, 10.507, 5.438], [9.829, 5.102, 1.368], [10.697, 6.749, 10.305], [4.87, 1.101, 9.114], [7.038, 0.405, 5.002], [2.391, 1.931, 5.117], [9.135, 0.094, 11.301], [4.429, 6.338, 3.768], [9.864, 8.314, 4.573], [0.092, 0.045, 9.56], [10.965, 5.627, 4.008], [3.08, 7.297, 9.18], [6.858, 2.354, 7.335], [6.478, 5.025, 8.305], [7.758, 7.179, 9.67], [4.581, 0.568, 3.119], [2.154, 1.762, 8.063], [0.68, 8.587, 9.365]], "Sr": [[7.935, 10.785, 8.26], [1.629, 7.626, 1.489], [1.71, 10.469, 4.325], [6.718, 8.427, 4.622], [1.469, 4.026, 10.309], [10.178, 2.226, 5.341], [7.586, 3.202, 10.602], [8.55, 8.473, 1.117], [5.561, 9.614, 10.905], [4.903, 5.72, 0.22], [2.082, 3.805, 2.674], [7.275, 4.043, 3.045], [1.637, 5.045, 6.458]]}}, "structure_relaxed_by_dft": {"cubic_cell_side_angstrom": 11.333, "positions_angstrom": {"O": [[0.685, 1.221, 8.558], [7.767, 5.702, 8.899], [3.209, 1.133, 9.045], [8.929, 8.9, 5.863], [1.988, 3.357, 8.052], [2.223, 8.62, 5.739], [3.518, 1.174, 4.109], [5.93, 5.892, 3.941], [9.203, 7.6, 9.964], [6.893, 3.964, 7.099], [10.054, 10.523, 0.879], [2.684, 3.506, 4.984], [0.062, 1.236, 1.704], [0.113, 9.956, 8.713], [3.556, 6.31, 5.251], [4.78, 8.391, 6.647], [4.644, 7.712, 9.272], [0.862, 11.276, 10.905], [5.582, 4.51, 9.468], [5.49, 10.964, 8.973], [6.28, 9.063, 2.149], [7.757, 10.606, 10.971], [4.365, 7.954, 3.625], [9.834, 0.054, 6.643], [4.478, 1.202, 1.601], [5.286, 1.95, 7.694], [2.915, 6.794, 7.622], [7.01, 8.234, 8.473], [8.543, 11.268, 4.378], [3.634, 5.631, 2.529], [10.344, 6.475, 0.71], [5.233, 1.787, 10.481], [9.035, 1.611, 0.564], [10.742, 3.699, 1.202], [9.588, 5.339, 2.989], [5.768, 6.231, 7.339], [0.974, 1.493, 4.471], [9.28, 2.458, 3.064], [3.93, 8.412, 1.038], [8.285, 4.71, 0.891], [7.23, 1.845, 5.721], [2.504, 1.204, 6.528], [0.072, 7.22, 8.62], [9.847, 0.328, 9.804], [6.588, 10.555, 5.9], [10.724, 6.941, 4.917], [8.824, 8.036, 3.426], [10.697, 9.698, 4.518], [0.221, 8.127, 10.797], [11.045, 4.383, 5.02], [2.703, 6.189, 10.333], [1.122, 10.012, 1.974], [2.3, 8.679, 9.311], [10.785, 5.165, 9.979], [4.111, 10.35, 2.955], [0.821, 5.817, 2.999], [5.822, 3.442, 1.066], [6.81, 7.333, 10.943], [3.243, 3.266, 0.457], [7.799, 1.822, 8.384], [6.104, 0.75, 3.639]], "Si": [[0.297, 11.035, 1.105], [10.086, 2.239, 1.724], [4.642, 2.469, 0.547], [5.549, 7.719, 7.909], [3.328, 7.638, 6.217], [4.698, 8.918, 2.351], [9.503, 10.437, 5.445], [9.76, 5.092, 1.347], [10.635, 6.735, 10.225], [4.84, 1.078, 9.022], [7.041, 0.39, 4.94], [2.397, 1.951, 5.071], [9.077, 0.093, 11.24], [4.379, 6.28, 3.793], [9.852, 8.241, 4.602], [0.087, 0.049, 9.468], [10.896, 5.578, 3.967], [3.056, 7.246, 9.195], [6.808, 2.345, 7.256], [6.405, 5.026, 8.219], [7.7, 7.154, 9.628], [4.592, 0.563, 3.072], [2.143, 1.771, 8.006], [0.682, 8.56, 9.267]], "Sr": [[7.894, 10.712, 8.225], [1.63, 7.554, 1.42], [1.751, 10.399, 4.315], [6.706, 8.306, 4.65], [1.439, 3.981, 10.279], [10.132, 2.194, 5.312], [7.534, 3.223, 10.503], [8.513, 8.429, 1.145], [5.516, 9.592, 10.878], [4.89, 5.713, 0.261], [2.035, 3.769, 2.655], [7.215, 3.993, 3.033], [1.556, 5.058, 6.452]]}}, "run_times": ["melt and quench on the learned potential PET-MAD-S 1.6 (with VASP's single points, to correct its pressure), 6 runs (98 to 100 atoms): 4,868 to 7,046 s each on 4 vCPUs (AMD EPYC, Intel Xeon).", "r²SCAN+rVV10 relaxation in VASP, 6 runs (98 to 100 atoms): 543 to 2,410 s each on 16 vCPUs (AMD EPYC).", "r²SCAN response to a field in VASP, 4 runs (98 to 100 atoms): 897 to 1,980 s each on 16 vCPUs (AMD EPYC, Intel Xeon).", "r²SCAN+rVV10 force constants in VASP, 4 runs (98 to 100 atoms): 424 to 610 s each on 16 vCPUs (AMD EPYC, Intel Xeon).", "r²SCAN+rVV10 elastic constants in VASP, 6 runs (98 to 100 atoms): 930 to 1,606 s each on 16 vCPUs (AMD EPYC, Intel Xeon).", "HSE06 levels in VASP, 4 runs (98 to 100 atoms): 177 to 322 s each on 16 vCPUs (AMD EPYC).", "r²SCAN optical spectrum in VASP, 4 runs (98 to 100 atoms): 414 to 1,134 s each on 16 vCPUs (AMD EPYC, Intel Xeon)."]}